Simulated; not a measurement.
{"formula": "LaNi5", "space_group": "P6/mmm", "property": "the elastic constants, and the bulk, shear and Young's moduli", "method": {"name": "small strains, starting from the crystal as relaxed in rVV10", "program": "VASP 6.6.1", "run_in": "rVV10", "as_run": ["VASP strained the relaxed crystal, in rVV10."], "in_general": "The cell is strained slightly along each independent direction, its atoms are relaxed, and the elastic constants are read from the stresses, in the ground state's own method and magnetic order. The moduli are Hill's means for a dense polycrystal at 0 K. They say how a perfect crystal gives at first, and nothing of when it yields or breaks. Our DFT code, VASP or ABINIT gives the forces and stresses, and our own scripts fit the constants to them. Outside our DFT code they also relax the atoms, and they correct VASP's stress for its cutoff."}, "notes": ["VASP strained the relaxed crystal, in rVV10."], "structure": {"cell": {"a": 5.036, "c": 4.007}, "sites": [["La", "1a", 0, 0, 0], ["Ni", "2c", "1/3", "2/3", 0], ["Ni", "3g", 0.5, 0, 0.5]], "relaxed_in": "rVV10", "starting_structure": "a measured one from the Crystallography Open Database"}, "values": {"bulk_modulus_in_GPa": 136, "shear_modulus_in_GPa": 57, "Young's_modulus_in_GPa": 151}, "notes_on_the_results": {"notes": ["Elastic constants in GPa (atoms relaxed under strains of about 2%, x along a and y in the plane of a and b): C₁₁ = 201, C₁₂ = 108, C₁₃ = 88.2, C₃₃ = 255, C₄₄ = 60.3.", "A polycrystal, by Hill's mean: bulk modulus 136 GPa, shear modulus 57.3 GPa, Young's modulus 151 GPa, Poisson's ratio 0.32."]}, "run_times": {"this_calculation": ["The learned potential PET-OMat, finite-difference Hessian to precondition DFT's relaxation, 5 runs (6 atoms): 1 to 15 s each on 4 vCPUs (AMD EPYC), summing to 33 s.", "VASP, rVV10 relaxation in a fixed cell for the elastic constants, 5 runs (6 atoms, 3,332 k-points, spin-polarised): from 7.5 min (1 step) to 5.4 h (3 steps) on 16 vCPUs (AMD EPYC), summing to 9.8 h.", "Together these used 156 vCPU-hours."]}}